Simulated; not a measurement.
{"formula": "Cs2TlInBr6", "space_group": "P2_1/c", "property": "electric field gradients and quadrupole couplings", "method": {"name": "r²SCAN+rVV10", "program": "dft", "known_error": "In our tests on 74 crystals, 83 quadrupole couplings of various elements lay typically 10% from the measured ones, and within 25% four times in five, though small ones can be far off."}, "notes": ["The gradients are for atoms at rest. Vzz is the tensor's principal value of largest size. A coupling is the size of eQVzz/h, for the isotope's tabulated quadrupole moment Q (Stone, IAEA, INDC(NDS)-0833, 2021). A site's number counts its element's sites in the structure's order.", "Spin–orbit coupling is left out, which can move the gradients at and beside Tl and In. In our tests it moved some heavy elements' by next to nothing, and Bi's in Bi₂Se₃ by over half.", "We haven't compared a gradient at Tl with measurement, so the known error doesn't cover it.", "The remaining notes are on the crystal's structure and ground state.", "Without spin–orbit coupling, the gap in r²SCAN+rVV10 of a halide of Tl or Pb is typically about 10% too narrow.", "With spin–orbit coupling a gap in r²SCAN+rVV10 is usually too narrow, so it needn't be nearer the real one than the gap without."], "caution": "Some of these results are doubtful; see the notes after them.", "values": {"sites": {"Cs": {"Vzz_1e21_V_per_m2": 2.84, "asymmetry": 0.89, "isotope": "133Cs", "quadrupole_coupling_size_MHz": 0.236, "highest_NQR_line_MHz": 0.046}, "Tl": {"Vzz_1e21_V_per_m2": -1.3, "asymmetry": 0.44}, "In": {"Vzz_1e21_V_per_m2": -0.38, "asymmetry": 0.91, "isotope": "115In", "quadrupole_coupling_size_MHz": 7.15, "highest_NQR_line_MHz": 1.11}, "Br1": {"Vzz_1e21_V_per_m2": 26.7, "asymmetry": 0.05, "Vzz_axis": "towards a neighbouring In", "isotope": "79Br", "quadrupole_coupling_size_MHz": 199, "highest_NQR_line_MHz": 99.7}, "Br2": {"Vzz_1e21_V_per_m2": 26.3, "asymmetry": 0.04, "Vzz_axis": "towards a neighbouring In", "isotope": "79Br", "quadrupole_coupling_size_MHz": 196, "highest_NQR_line_MHz": 98.0}, "Br3": {"Vzz_1e21_V_per_m2": 26.6, "asymmetry": 0.06, "Vzz_axis": "towards a neighbouring In", "isotope": "79Br", "quadrupole_coupling_size_MHz": 199, "highest_NQR_line_MHz": 99.4}}}, "structure": {"cell": {"a": 7.988, "b": 8.167, "c": 14.08, "beta": 124.93}, "sites": [["Cs", "4e", 0.2664, 0.0528, 0.7508], ["Tl", "2a", 0, 0, 0], ["In", "2d", 0.5, 0, 0.5], ["Br", "4e", 0.2155, -0.0027, 0.27], ["Br", "4e", 0.2544, 0.6841, 0.0297], ["Br", "4e", 0.3399, 0.2263, 0.0235]], "relaxed_in": "r²SCAN+rVV10", "starting_structure": "a calculated one from the Alexandria database"}, "ground_state": {"method": "r²SCAN+rVV10", "program": "dft", "energy_above_hull_meV_per_atom": 23, "magnetic_order": "none"}, "notes_on_the_results": {"notes": ["By Löwdin's projections, Br1's p orbital along the axis of Vzz holds 1.62 electrons, and the two across it 1.88 each on average; Br2's p orbital along the axis of Vzz holds 1.62 electrons, and the two across it 1.87 each on average; Br3's p orbital along the axis of Vzz holds 1.62 electrons, and the two across it 1.88 each on average. These counts move charge from anions to cations, so they compare only between sites with like neighbours, and to about 0.03 electron. In our tests such counts followed large changes of a gradient, but not always those of about 10%.", "Where the asymmetry is near 1, Vzz's sign and axis say little."]}, "run_times": {"this_property": ["r²SCAN+rVV10 single point with electric field gradients (20 atoms, 60 k-points): 16 s on 16 vCPUs (Intel Xeon).", "r²SCAN+rVV10 single point (20 atoms, 60 k-points): 28 s on 16 vCPUs (Intel Xeon).", "Together these used 12 vCPU-minutes."]}}